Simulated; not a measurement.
{"formula": "DyNiO3", "space_group": "Pnma", "property": "band gap", "method": {"name": "HSE06, without phonons or spin–orbit coupling", "program": "our DFT code", "known_error": "In our tests HSE06 and r²SCAN disagreed on which magnets are half-metals, as on Co₂MnSi and Co₂FeSi, and we have no test of one spin's gap against measurement."}, "notes": ["HSE06 exaggerates a metal's splitting of the spins, and can make a half-metal of one that really has no such gap, or no moments.", "The calculation keeps the crystal's symmetry, so it could miss a gap that needs orbitals or charges to order, or atoms to pair.", "The remaining notes are on the crystal's structure and ground state.", "Dy is calculated as trivalent, with its 4f electrons held in the core, so their moment and levels are left out. Its PAW file is pslibrary's, regenerated with an added f projector that was set by agreement with VASP.", "r²SCAN+U can choose the wrong magnetic order, or give one to a crystal that really has none."], "caution": "The crystal's structure or ground state is in some doubt; see the notes after the results.", "values": {"band_gap_eV": 0.0, "gap_of_one_spin_eV": 3.85, "sizes_of_the_largest_moments_within_atomic_spheres_μB": {"Ni": 1.1}}, "structure": {"cell": {"a": 5.531, "b": 7.393, "c": 5.166}, "sites": [["Dy", "4c", 0.0754, 0.25, 0.4799], ["Ni", "4a", 0, 0, 0], ["O", "4c", 0.4726, 0.25, 0.6], ["O", "8d", 0.1951, 0.5502, 0.6964]], "relaxed_in": "r²SCAN+U (U = 2.4 eV on Ni)", "starting_structure": "a calculated one from the Materials Project"}, "ground_state": {"method": "r²SCAN+U", "program": "our DFT code", "energy_above_hull_meV_per_atom": 0, "band_gap_eV": 0.0, "magnetic_order_without_4f_moments": "ferromagnetic"}, "notes_on_the_results": {"notes": ["The valence and conduction bands overlap, by at least 0.09 eV.", "It is a half-metal in HSE06: the minority spin has a gap of 3.85 eV, with the Fermi level about 1.5 eV above the gap's lower edge.", "In r²SCAN+U it is a half-metal too.", "The remaining notes are on the crystal's structure and ground state.", "Learned potentials relaxed some other structures of this formula and put them higher, and DFT didn't calculate them, so one may still be lower.", "The crystal comes out as a metal with its U, which suits insulators: a U favours moments, and an order of charges or orbitals that would open a gap can be missed."]}, "run_times": {"this_property": ["Our DFT code, HSE06 single point with band energies, 2 runs (20 atoms, 90 k-points, bands at 14 k-points, spin-polarised): 20 to 24 min each on 16 vCPUs (AMD EPYC).", "Our DFT code, PBEsol+U single point, 2 runs (20 atoms, 18 k-points, spin-polarised): 14 to 18 s each on 4 vCPUs (AMD EPYC).", "Our DFT code, PBEsol+U search for the lowest filling of the orbitals (20 atoms, 18 k-points, spin-polarised, light settings): 15 s on 4 vCPUs (AMD EPYC).", "Together these used 12 vCPU-hours."]}}